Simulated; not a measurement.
{"formula": "BaAu2In3", "space_group": "C2/m", "property": "plasma frequency and Fermi velocity", "method": {"name": "r²SCAN", "program": "The DFT code and BoltzTraP2 26.3.1", "known_error": "In our tests on 28 metals, its plasma frequencies missed the measured ones by 13% in the median and were mostly too high, most of all in the magnets Fe and FeSn, at 1.7 and 2.6 times the measured."}, "notes": ["BoltzTraP2 interpolated the bands from 2561 irreducible k-points. The sums over the Fermi surface are at 300 K, without spin–orbit coupling. The plasma frequency is Drude's, unscreened. All electrons are taken to have one mean free path λ, which isn't calculated. Correlations that make electrons heavier are left out."], "values": {"plasma_frequency_eV": 3.82, "rms_fermi_velocity_1e5_m_per_s": 6.3, "resistivity_times_mean_free_path_1e-16_ohm_m2": 22.4, "lowest_plasma_frequency_eV": 2.59, "highest_plasma_frequency_eV": 4.9, "resistivity_times_mean_free_path_along_best_axis_1e-16_ohm_m2": 13.8, "resistivity_times_mean_free_path_along_worst_axis_1e-16_ohm_m2": 45.7}, "structure": {"cell": {"a": 18.429, "b": 4.577, "c": 11.418, "beta": 104.98}, "sites": [["Ba", "2a", 0, 0, 0], ["Ba", "4i", 0.1562, 0, 0.7047], ["Au", "4i", 0.2001, 0, 0.1238], ["Au", "4i", 0.3531, 0, 0.5359], ["Au", "4i", 0.4706, 0, 0.2098], ["In", "2d", 0, 0.5, 0.5], ["In", "4i", 0.0424, 0, 0.351], ["In", "4i", 0.212, 0, 0.3806], ["In", "4i", 0.3291, 0, 0.0341], ["In", "4i", 0.3745, 0, 0.7949]], "relaxed_in": "r²SCAN", "starting_structure": "a calculated one from the Alexandria database"}, "ground_state": {"method": "r²SCAN", "program": "dft", "energy_above_hull_meV_per_atom": 26, "magnetic_order": "none"}, "notes_on_the_results": {"notes": ["The plasma frequency is 4.90 eV along b, 3.61 at 11° from [10−1] and 2.59 at 17° from [101], with a root mean square of 3.82. On their own k-mesh, these sums have 0.36 states per eV and atom at the Fermi level.", "The resistivity times λ is 13.8 × 10⁻¹⁶ Ω m² along b, 25.3 at 11° from [10−1] and 45.7 at 17° from [101], with a harmonic mean of 22.4."]}, "run_times": {"this_property": ["r²SCAN single point with band energies, 12 runs (18 atoms, 120 k-points): from 27 s (bands at 56 k-points) to 2.6 min (bands at 320 k-points) on 16 vCPUs, summing to 16 min.", "BoltzTraP2, band interpolation and Boltzmann transport, 5 runs (18 atoms): from 4 s (9 bands, 56 irreducible k-points) to 43 s (10 bands, 2,561 irreducible k-points) on 4 vCPUs (AMD EPYC), summing to 69 s.", "Together these used 4.5 vCPU-hours."]}}